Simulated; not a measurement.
{"material": "amorphous Sr₀.₈Nb₀.₂O₁.₃ on 4H-SiC", "family": "amorphous insulators on GaN and silicon carbide", "design": {"channel": "4H-SiC", "host": "Sr", "guest": "Nb", "share": 0.2, "nitrogen": 0}, "what": "one cell of amorphous Sr₀.₈Nb₀.₂O₁.₃", "formula": "Nb8Sr32O52", "method": "Quenched from the melt with the learned potential PET-MAD, which also gave the vibrations, and relaxed with its cell in r²SCAN (our DFT code). The gap with vibrations is from one snapshot, so its difference from the gap at rest is noisy. A gap is at Γ. It passes over one filled level for every 20 anions, and up to as many empty ones that are spread over fewer than ten atoms. Our DFT code is version 0.2.0, and VASP is version 6.6.1, in our patched build r10. PET-MAD gives forces in two ways, as the gradient of its energy and by a quicker direct prediction, which needn't agree with it. This cell was quenched with the gradient, and the glasses in the method's own check against measurements with the direct forces. The optical permittivity is from r²SCAN in VASP.", "check_against_measurements": {"summary": "Barriers for holes were compared with 18 photoemission values from three groups, mostly of simple oxides on GaN. A change of insulator within one group's values was 0.63 eV off, against 1.03 eV for predicting no change, but among the metal oxides alone it was hardly better than predicting no change. Barriers for electrons failed the same check (1.6 eV off, no better than no change), and oxynitrides, the interface's own dipole and the other properties are unchecked.", "properties": {"barrier for holes": {"bar": "missed, with an error in a change of 0.63 eV, where 0.5 was allowed and predicting no change gives 1.03", "least_change_taken_as_resolved": "0.65 eV"}}, "failed": {"barrier for electrons": "an error in a change of 1.63 eV, against a bar of 0.50 and 1.60 for predicting no change"}}, "known_limit": "Against 12 measured cases on GaN and SiC, ten of this method's conduction edges were within about 0.8 eV, as often high as low. MgO's was about 3 eV too low, and that of an oxide of Al and Ti 1.5 eV too high. So a change in the barrier for electrons between insulators was no better than predicting none.", "caveats": ["By our own rule, a cell is partly crystallised if its cations' strongest Bragg peak is over half a perfect crystal's. Glassy ones have 0.15 to 0.4 of it, and some lie between.", "The hybrid's gaps of these glasses can miss those of real films by about 2 eV either way. Silica's is 9.9 eV against a measured 8.9 (Afanas'ev and Stesmans, 2000), and MgO's barriers on GaN are 2.3 eV for holes and 0.1 for electrons, against a measured 1.2 and 2.8 (Supardan and colleagues, 2019)."], "quench_ps": 13.8, "partly_crystallised": false, "density_g_cm3": 4.24, "optical_permittivity_zz": 3.251, "gap_ev": {"r2scan": 3.287, "hse06": 4.259, "dielectric_dependent_pbe0": 5.482, "dielectric_dependent_pbe0_with_vibrations": 5.111}, "cations": {"Nb": {"anions_around": 4.875, "median_bond_angstrom": 1.915}, "Sr": {"anions_around": 5.781, "median_bond_angstrom": 2.522}}, "largest_force_left_ev_angstrom": 0.037, "structure_from_learned_potential": {"lattice_angstrom": [[12.018, 0.0, 0.0], [0.0, 12.018, 0.0], [0.0, 0.0, 12.018]], "sites_fractional": [["Sr", 0.9934, 0.7089, 0.6472], ["Sr", 0.6792, 0.1098, 0.5126], ["Sr", 0.3653, 0.7987, 0.6034], ["Nb", 0.4224, 0.434, 0.3472], ["Sr", 0.6226, 0.9561, 0.2893], ["Nb", 0.0796, 0.457, 0.7576], ["Sr", 0.5235, 0.3607, 0.6019], ["Sr", 0.2649, 0.7149, 0.9023], ["O", 0.0518, 0.049, 0.7486], ["Nb", 0.3351, 0.2241, 0.0066], ["O", 0.5422, 0.7002, 0.6289], ["O", 0.6919, 0.6801, 0.3499], ["Sr", 0.332, 0.9511, 0.1843], ["Sr", 0.6005, 0.4889, 0.9737], ["O", 0.5708, 0.4362, 0.2912], ["O", 0.1621, 0.4928, 0.8982], ["O", 0.8067, 0.6746, 0.6063], ["Sr", 0.9199, 0.2947, 0.954], ["O", 0.1933, 0.7279, 0.507], ["Sr", 0.9568, 0.9456, 0.8904], ["Sr", 0.2699, 0.4767, 0.1116], ["O", 0.1745, 0.6675, 0.0998], ["Nb", 0.986, 0.368, 0.2522], ["O", 0.8131, 0.922, 0.2753], ["O", 0.4022, 0.1193, 0.095], ["Sr", 0.7022, 0.8262, 0.6918], ["Sr", 0.4409, 0.0368, 0.7708], ["O", 0.2028, 0.2721, 0.067], ["Sr", 0.7762, 0.5242, 0.754], ["Sr", 0.1757, 0.9315, 0.4632], ["O", 0.9704, 0.5678, 0.8062], ["Nb", 0.1065, 0.8227, 0.0926], ["O", 0.5384, 0.1674, 0.645], ["Sr", 0.4042, 0.1217, 0.4776], ["O", 0.7267, 0.3794, 0.6117], ["O", 0.9942, 0.3285, 0.7645], ["Sr", 0.0043, 0.5803, 0.0127], ["Sr", 0.7081, 0.2308, 0.7661], ["O", 0.9192, 0.4104, 0.1186], ["Sr", 0.8244, 0.7956, 0.1291], ["O", 0.5985, 0.0939, 0.8878], ["O", 0.6645, 0.6341, 0.0978], ["O", 0.8391, 0.1376, 0.6318], ["O", 0.2245, 0.8877, 0.0193], ["O", 0.6436, 0.6683, 0.8362], ["O", 0.7529, 0.3783, 0.8979], ["O", 0.4984, 0.8452, 0.176], ["O", 0.9488, 0.6587, 0.201], ["O", 0.8351, 0.1184, 0.925], ["O", 0.3182, 0.1817, 0.8573], ["Sr", 0.8149, 0.8118, 0.4387], ["Nb", 0.7085, 0.0519, 0.9852], ["O", 0.0255, 0.7678, 0.9604], ["Sr", 0.1864, 0.179, 0.6915], ["O", 0.0521, 0.1452, 0.5453], ["O", 0.3346, 0.6265, 0.7232], ["O", 0.4278, 0.3503, 0.9999], ["Sr", 0.2579, 0.5333, 0.5528], ["Sr", 0.9805, 0.0126, 0.278], ["O", 0.4611, 0.5144, 0.4838], ["O", 0.4324, 0.6112, 0.9369], ["Sr", 0.5607, 0.7804, 0.9929], ["O", 0.666, 0.9198, 0.5138], ["O", 0.1397, 0.8531, 0.2502], ["O", 0.3743, 0.3387, 0.2246], ["O", 0.8906, 0.4068, 0.3659], ["O", 0.3139, 0.9957, 0.6141], ["O", 0.3411, 0.5568, 0.2903], ["O", 0.8944, 0.9006, 0.7006], ["O", 0.6779, 0.0955, 0.1275], ["O", 0.5294, 0.4882, 0.7584], ["Sr", 0.7789, 0.5443, 0.2382], ["Sr", 0.6565, 0.5773, 0.509], ["O", 0.0573, 0.5123, 0.6097], ["O", 0.9778, 0.9376, 0.4927], ["O", 0.7348, 0.8995, 0.9681], ["Sr", 0.1297, 0.6542, 0.3069], ["O", 0.0138, 0.2174, 0.2584], ["Sr", 0.3473, 0.439, 0.8323], ["Sr", 0.92, 0.3234, 0.558], ["Sr", 0.2215, 0.2344, 0.2911], ["Nb", 0.4984, 0.649, 0.7698], ["O", 0.5595, 0.1326, 0.3575], ["O", 0.2724, 0.0543, 0.3433], ["O", 0.9905, 0.9343, 0.0954], ["O", 0.3533, 0.3244, 0.4484], ["Nb", 0.9582, 0.0348, 0.6228], ["O", 0.4499, 0.8119, 0.8084], ["O", 0.2175, 0.3868, 0.6973], ["Sr", 0.5507, 0.2383, 0.1972], ["Sr", 0.5269, 0.6655, 0.2475], ["O", 0.1238, 0.4366, 0.2672]]}, "structure_after_r2scan": {"lattice_angstrom": [[12.31, 0.241, 0.134], [0.241, 11.669, -0.154], [0.134, -0.154, 11.949]], "sites_fractional": [["Sr", 0.9706, 0.7241, 0.7366], ["Sr", 0.6642, 0.0911, 0.492], ["Sr", 0.4283, 0.8209, 0.5744], ["Nb", 0.4419, 0.4395, 0.3349], ["Sr", 0.6287, 0.994, 0.2285], ["Nb", 0.0859, 0.4525, 0.7573], ["Sr", 0.5539, 0.3986, 0.5899], ["Sr", 0.2549, 0.7264, 0.9069], ["O", 0.0741, 0.009, 0.728], ["Nb", 0.2737, 0.1914, 0.9772], ["O", 0.5472, 0.6351, 0.6198], ["O", 0.7316, 0.6819, 0.3446], ["Sr", 0.3113, 0.9354, 0.194], ["Sr", 0.5972, 0.4886, 0.9818], ["O", 0.5235, 0.4312, 0.1791], ["O", 0.1706, 0.4892, 0.8865], ["O", 0.8073, 0.6851, 0.6434], ["Sr", 0.9188, 0.3059, 0.9436], ["O", 0.2677, 0.7455, 0.4775], ["Sr", 0.017, 0.9788, 0.9182], ["Sr", 0.331, 0.5189, 0.1008], ["O", 0.1993, 0.6743, 0.1043], ["Nb", 0.9733, 0.387, 0.2647], ["O", 0.7869, 0.9588, 0.3317], ["O", 0.3418, 0.1068, 0.0857], ["Sr", 0.6876, 0.8349, 0.7388], ["Sr", 0.4653, 0.0488, 0.7289], ["O", 0.1267, 0.2063, 0.0103], ["Sr", 0.7721, 0.5195, 0.7734], ["Sr", 0.1862, 0.94, 0.4742], ["O", 0.9567, 0.5237, 0.8422], ["Nb", 0.0816, 0.819, 0.1134], ["O", 0.5475, 0.198, 0.6279], ["Sr", 0.3903, 0.1706, 0.4506], ["O", 0.7524, 0.3837, 0.6167], ["O", 0.0095, 0.3128, 0.7402], ["Sr", 0.0328, 0.5684, 0.0241], ["Sr", 0.7098, 0.2275, 0.7496], ["O", 0.9046, 0.419, 0.1307], ["Sr", 0.8107, 0.7769, 0.1767], ["O", 0.6376, 0.045, 0.8426], ["O", 0.6578, 0.6405, 0.1156], ["O", 0.8315, 0.1172, 0.609], ["O", 0.1902, 0.9031, 0.0311], ["O", 0.6346, 0.6603, 0.8499], ["O", 0.7426, 0.364, 0.9003], ["O", 0.4947, 0.8557, 0.1908], ["O", 0.9912, 0.6979, 0.1793], ["O", 0.8555, 0.1105, 0.9287], ["O", 0.3126, 0.1602, 0.8287], ["Sr", 0.7858, 0.8249, 0.479], ["Nb", 0.7242, 0.0474, 0.9677], ["O", 0.043, 0.7632, 0.9462], ["Sr", 0.1801, 0.1669, 0.6727], ["O", 0.042, 0.1159, 0.5343], ["O", 0.3428, 0.6149, 0.7375], ["O", 0.3424, 0.3281, 0.0064], ["Sr", 0.2652, 0.5586, 0.5653], ["Sr", 0.969, 0.0152, 0.314], ["O", 0.5835, 0.4764, 0.3913], ["O", 0.4266, 0.6153, 0.9528], ["Sr", 0.5535, 0.7781, 0.0059], ["O", 0.6113, 0.9116, 0.5677], ["O", 0.1324, 0.8627, 0.2632], ["O", 0.3581, 0.3181, 0.2763], ["O", 0.8798, 0.4369, 0.3809], ["O", 0.332, 0.0211, 0.5874], ["O", 0.3652, 0.5744, 0.3025], ["O", 0.8771, 0.9184, 0.738], ["O", 0.6569, 0.135, 0.0797], ["O", 0.5297, 0.4684, 0.7828], ["Sr", 0.7173, 0.488, 0.2307], ["Sr", 0.7423, 0.5575, 0.5021], ["O", 0.0789, 0.5649, 0.6478], ["O", 0.9736, 0.8955, 0.5151], ["O", 0.7216, 0.9014, 0.0261], ["Sr", 0.1651, 0.6625, 0.3122], ["O", 0.9958, 0.2313, 0.2845], ["Sr", 0.3477, 0.4127, 0.8171], ["Sr", 0.9221, 0.2913, 0.549], ["Sr", 0.1954, 0.2236, 0.2372], ["Nb", 0.4965, 0.6369, 0.7696], ["O", 0.548, 0.146, 0.3342], ["O", 0.2561, 0.0738, 0.3401], ["O", 0.9651, 0.9301, 0.1195], ["O", 0.3912, 0.4028, 0.4813], ["Nb", 0.954, 0.0093, 0.6289], ["O", 0.4704, 0.8082, 0.7857], ["O", 0.2147, 0.3774, 0.6815], ["Sr", 0.4918, 0.229, 0.1521], ["Sr", 0.5442, 0.6913, 0.2857], ["O", 0.1103, 0.4464, 0.2617]]}, "run_times": ["r²SCAN and HSE06 on the channel's crystal in our DFT code (8 atoms): 8 s on 16 vCPUs (Intel Xeon).", "melt and quench of the insulator on the channel with PET-MAD, 10 runs (272 atoms): 1,213 to 1,842 s each on 16 vCPUs (AMD EPYC).", "r²SCAN relaxation of the stack in our DFT code, 10 runs (368 atoms): 256 to 598 s each on 16 vCPUs (AMD EPYC, Intel Xeon).", "melt, quench and vibrations of the glass with PET-MAD, on its energy's gradient, 6 runs (92 atoms): 2,412 to 2,816 s each on 4 vCPUs (AMD EPYC).", "r²SCAN relaxation of the glass in our DFT code, 6 runs (92 atoms): 139 to 816 s each on 16 vCPUs (AMD EPYC, Intel Xeon).", "levels of the glass in our DFT code, once with HSE06 and twice with dielectric-dependent PBE0, 6 runs (92 atoms): 208 to 724 s each on 16 vCPUs (AMD EPYC, Intel Xeon)."]}